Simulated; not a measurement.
{"formula": "CaMg14CrO16", "space_group": "Pmmm", "property": "magnetic ground state among collinear orders", "method": {"name": "r²SCAN+U (U = 1 eV on Cr)", "program": "dft", "known_error": "On oxides and halides with a U in our tests, it told rightly whether a magnet has a net moment or is an antiferromagnet in 158 of 184, missed measured ordered moments by 0.3 μB on average, and gave an order to 10 of 11 that really have none. Its competing phases and elements may have used any of our builds. Put on one zero, their energies agreed within 0.13 meV per atom in nine of ten, but about one magnetic run in fifty ended in another state."}, "notes": ["The moments are spins alone, and a site's is that within a sphere whose radius is about 0.4 of its atom's shortest bond.", "A label such as O8 counts that element's sites, in the structure's order.", "In our tests on oxides, the gap in r²SCAN with a U missed measured ones by 0.5 eV on average, and was about as often too wide as too narrow."], "caution": "Some of these results are doubtful; see the notes after them.", "values": {"magnetic_order": "ferromagnetic", "kind_of_order_is_decided_in_this_method": false, "net_moment_μB_per_formula_unit": 4.0, "magnetisation_T": 0.15, "site_moments_μB": {"Cr": 3.07, "O8": 0.04}, "list_of_orders": [{"order": "spins opposed in none of the Cr–Cr pairs at 4.28 Å, all at 8.46 Å and all at 8.60 Å", "energy_meV_per_magnetic_atom": -0.2}, {"order": "spins opposed in none of the Cr–Cr pairs at 4.28 Å, all at 8.46 Å and none at 8.60 Å", "energy_meV_per_magnetic_atom": -0.1}, {"order": "parallel spins", "energy_meV_per_magnetic_atom": 0}, {"order": "spins opposed in none of the Cr–Cr pairs at 4.28 Å, none at 8.46 Å and all at 8.60 Å", "energy_meV_per_magnetic_atom": 0.0}, {"order": "spins opposed in all of the Cr–Cr pairs at 4.28 Å, all at 8.46 Å and none at 8.60 Å", "energy_meV_per_magnetic_atom": 5.3}]}, "structure": {"cell": {"a": 4.276, "b": 8.463, "c": 8.597}, "sites": [["Ca", "1a", 0, 0, 0], ["Mg", "1c", 0, 0, 0.5], ["Mg", "1g", 0, 0.5, 0.5], ["Mg", "2o", 0.5, 0.2553, 0], ["Mg", "2p", 0.5, 0.2507, 0.5], ["Mg", "2s", 0.5, 0, 0.2564], ["Mg", "2t", 0.5, 0.5, 0.2537], ["Mg", "4u", 0, 0.2538, 0.256], ["Cr", "1e", 0, 0.5, 0], ["O", "1b", 0.5, 0, 0], ["O", "1d", 0.5, 0, 0.5], ["O", "1f", 0.5, 0.5, 0], ["O", "1h", 0.5, 0.5, 0.5], ["O", "2m", 0, 0.2631, 0], ["O", "2n", 0, 0.2497, 0.5], ["O", "2q", 0, 0, 0.2632], ["O", "2r", 0, 0.5, 0.2652], ["O", "4v", 0.5, 0.2501, 0.2494]], "relaxed_in": "r²SCAN+U (U = 1 eV on Cr)", "starting_structure": "a calculated one from the Materials Project"}, "ground_state": {"method": "r²SCAN+U", "program": "dft", "energy_above_hull_meV_per_atom": 70}, "notes_on_the_results": {"notes": ["By their coarse meshes of k-points, the list's energies can be several meV off.", "The lowest calculated mixture of competing phases rests on the fitted energy of Cr, with which that metal's compounds are usually off by 0.1 eV for each of its atoms, and seldom by over 0.3. Alloys and other metal-rich compounds of Cr are left out in r²SCAN+U, and one of them might lower the mixture.", "The magnetic order is undecided, since the lowest states are too close to rank with confidence. One of them has opposed spins and no net moment, and the values are for another. The pairs that O bridges at over 140° are Cr–O–Cr at 4.28 Å (180°).", "No state is clearly lower than this one, of those found from nine collinear starts. The list's distances and energies, per Cr, are from rougher runs with fewer k-points, on the structure relaxed from parallel spins. With the full k-points, and relaxed only where that promised a gain, the best other state lies 0.2 meV per Cr lower. That is so slight that parallel spins are shown by convention. The gap depends on the order: in r²SCAN+U and on the same k-points, another state, with opposed spins and no net moment, has a gap that is 0.12 eV wider. The list leaves out further states, from +5.3 up.", "The electrons with a U may settle in several states, and this is the lowest that a search found in this cell."]}}